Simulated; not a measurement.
{"formula": "C36H36N2Si2", "space_group": "P-1", "property": "spin–orbit splittings at the band edges", "method": {"name": "r²SCAN with spin–orbit coupling", "program": "dft", "known_error": "In our tests on 11 semiconductors with no atom heavier than tellurium, r²SCAN's split-off energies were typically 5% under the measured ones (in Carrier and Wei, arXiv:cond-mat/0403409), while its gaps are usually too narrow, and its spin splittings have had only one test against measurement (Sakano et al., arXiv:1205.3005)."}, "notes": ["The bands, and so the gap, were made self-consistent with spin–orbit coupling, with no atom moved.", "The crystal has an inversion, which with time reversal keeps every level twofold, so no band's spins are split.", "Coordinates of k are in the reciprocal axes of the conventional cell."], "caution": "The crystal's structure or ground state is in some doubt; see the notes after the results.", "structure": {"cell": {"a": 5.808, "b": 7.767, "c": 17.565, "alpha": 99.81, "beta": 95, "gamma": 105.02}, "sites": [["N", "2i", 0.1348, 0.1195, 0.3629], ["H", "2i", 0.0626, 1.0052, 0.909], ["H", "2i", 0.0942, 0.4174, 0.1636], ["H", "2i", 0.1537, 0.1974, 0.9861], ["H", "2i", 0.1937, 0.7181, 0.5907], ["H", "2i", 0.1211, 0.602, 0.0659], ["H", "2i", 0.2202, 0.7182, -0.0082], ["H", "2i", 0.2905, 0.0986, 0.3474], ["H", "2i", 0.2654, 0.223, 0.2342], ["H", "2i", 0.2014, 0.6111, 0.4287], ["H", "2i", 0.2832, 0.0158, 0.9868], ["H", "2i", 0.2884, 0.0748, 0.6917], ["H", "2i", 0.3091, 0.7252, 0.3092], ["H", "2i", 0.3663, 0.5208, 0.6614], ["H", "2i", 0.2932, 0.9142, 0.1976], ["H", "2i", 0.3127, 0.525, 0.0036], ["H", "2i", 0.3803, 0.0597, 0.1317], ["H", "2i", 0.4105, 0.9353, 0.7883], ["H", "2i", 0.4996, 0.6982, 0.547], ["Si", "2i", 0.4595, 0.2041, 0.8952], ["C", "2i", 0.0278, 0.386, 0.2168], ["C", "2i", 0.0413, 0.2334, 0.3255], ["C", "2i", 0.0639, 0.0627, 0.4315], ["C", "2i", 0.1358, 0.6907, 0.6454], ["C", "2i", 0.1243, 0.2765, 0.2564], ["C", "2i", 0.1542, 0.5412, 0.7554], ["C", "2i", 0.1663, 0.0549, 0.5698], ["C", "2i", 0.2312, 0.58, 0.6849], ["C", "2i", 0.2171, 0.0961, 0.9492], ["C", "2i", 0.2297, 0.1193, 0.5003], ["C", "2i", 0.2549, 0.4327, 0.7978], ["C", "2i", 0.275, 0.6459, 0.0353], ["C", "2i", 0.3401, 0.3404, 0.8356], ["C", "2i", 0.3385, 0.1159, 0.6383], ["C", "2i", 0.3766, 0.7052, 0.4301], ["C", "2i", 0.4429, 0.9751, 0.1681], ["C", "2i", 0.4377, 0.7711, 0.3621], ["C", "2i", 0.4593, 0.2441, 0.5038]], "relaxed_in": "r²SCAN+rVV10", "starting_structure": "a measured one from the Crystallography Open Database"}, "values": {"r²SCAN_gap_without_the_coupling_eV": 1.65, "r²SCAN_gap_with_the_coupling_eV": 1.65, "valence_top_at": "zone-boundary point k = (0, 0.5, 0)", "conduction_bottom_at": "near k = (0.5, 0, −0.08)", "valence_spin_splitting_meV": 0, "valence_spin_splitting_coefficient_α_eV_Å": 0, "conduction_spin_splitting_meV": 0, "conduction_spin_splitting_coefficient_α_eV_Å": 0}, "ground_state": {"method": "r²SCAN+rVV10", "program": "dft", "energy_above_hull_meV_per_atom": 209, "magnetic_order": "none"}, "notes_on_the_results": {"notes": ["Without the coupling, neither edge is a threefold level that lies clear of the other bands, so no split-off energy is given.", "The remaining notes are on the crystal's structure and ground state.", "Its volume ends 7% smaller and its cell's c ends 7% shorter than in the measured structure from which it began. The calculation leaves out thermal and zero-point expansion.", "In our tests on crystals of molecules, so narrow a gap in r²SCAN+rVV10 was typically 25 to 40% narrower than HSE06's, which may itself be too narrow."]}, "run_times": {"this_property": ["r²SCAN single point, 2 runs (76 atoms): 6 s (16 k-points) and 29 s (60 k-points) on 16 vCPUs.", "r²SCAN single point with band energies, 2 runs (76 atoms, 16 k-points): 20 s (bands at 58 k-points) and 25 s (bands at 53 k-points) on 16 vCPUs (AMD EPYC).", "r²SCAN+SOC single point with band energies (76 atoms, 16 k-points, with a search for the band edges over many further k-points): 86 s on 16 vCPUs (AMD EPYC).", "Together these used 44 vCPU-minutes."]}}